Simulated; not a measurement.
{"film": "NiSi2", "face": "NiSi₂(111)", "precursor": "Ni(acac)2", "co_reactants": ["SiH3CH3"], "abbreviations": {"Hacac": "acetylacetone (enol), C5H8O2", "acac": "acetylacetonate, C5H7O2"}, "about": "A calculated cycle of thermal atomic layer deposition (ALD), in growth on one face of the film itself, so it says nothing of nucleation on another material. Its values are calculated, and use a measurement only where they say so. The precursor and the process may never have been tried, and volatility wasn't calculated. * marks an adsorbed species, (g) a gas and (s) a solid. Formulas show which atoms are joined, and no multiple bonds.", "caveat": "In rev-vdW-DF2's tests of this slab with Cl, CO and an adatom, a finer k-mesh than the energies' moved an energy of adsorption by up to 0.02 eV (2.5%), a wider cell (where the site was the same) by 0.009 eV (1.1%), and more held layers by 0.01 eV (1.2%), where the percentages are of those energies' mean size.", "series": ["Thermal ALD on NiSi₂(111) with SiH3CH3, in which the metal's precursor changes", "Thermal ALD on NiSi₂(111) from Ni(acac)2, in which the co-reactant changes", "Thermal ALD from Ni(acac)2 and SiH3CH3, in which the film or its face changes"], "conditions": "Ni(acac)2 at 10 Pa for 2 s, then SiH3CH3 at 100 Pa for 10 s, each followed by 5 s in vacuum.", "method": {"slab": "The slab was cut from the crystal at rev-vdW-DF2's lattice (a = 5.437 Å), and is 10.9 Å thick, with its lowest 50% of atoms held and Si outermost. In rev-vdW-DF2 it had the lowest surface energy of 18 endings of 9 low-index faces that aren't polar, each in its smallest cell, at chemical potentials midway between those of the film's equilibria with its two neighbouring solids.", "dft": "Plane-wave PAW DFT in our DFT code. Each adsorbed fragment and each step was calculated alone on a slab about 11 to 14 Å wide. Learned potentials proposed poses and paths, and rev-vdW-DF2 gave the structures and the adsorbates' harmonic vibrations. r²SCAN+rVV10, optB88-vdW and RPBE are single points on those. optB88-vdW is close kin to rev-vdW-DF2, so their agreement shows little. RPBE has no dispersion, and can leave a molecule unbound on those structures, which acts as a false barrier to its landing, so its kinetics means little for bulky precursors.", "network": "The steps were listed by rule: the loss of each ligand, the scissions of small fragments, chosen transfers of H and of ligands, and the ways to volatile products. A step outside that list may be faster. A metal complex or silane that any of our cycles doses is taken only in the pose in which it lands, even where a step makes it on the face. Some have a form that is lower by 0.2 to about 2 eV, so such a step can be far too slow. A larger ligand breaks down only by the one or two routes that a rough search with the learned potential PET-MAD found easiest, and takes H in one order. That choice matters: for one Ru precursor, adding other cycles' carbon fragments cut the growth 7 to 600 times, and the precursor's own deposition thousands of times.", "rates": "Harmonic transition-state theory, on the adsorbates' own modes less a saddle's lowest, with those under 50 cm⁻¹ raised to that, and ideal gases with their full entropy. There's no tunnelling, and equivalent paths count once. Diffusion and a molecule's landing in its adsorbed state are assumed to have no barrier. An atom joins or leaves a solid, with no barrier, as a bare adatom. On a flat face a lone one usually lies well above the solid, so the last ligand may leave more easily at a real step or island. A metal atom can also do so with one of the face's O, as at a kink, and in a further run with one halogen. Either can give etching, which may or may not be real. Where DFT's layers of a compound film's own elements, or of Al or Zn, gather into islands, atoms also pass straight between those and the solids, which can speed etching as well as growth, though a step's values are a lone adatom's. Other atoms first have to leave theirs.", "simulation": "Our own mean-field rate equations, with 15 sites a nm² and nothing fitted to measurements, ran from the clean face for up to 100 cycles. Residues can go on building up for thousands, so even a growth that isn't marked as still changing may later fall, or stop. By-products never return, one with a metal, Si or B but no C or H leaves no faster than its vapour pressure in that functional allows (where it isn't also a reactant, and the calculated solids and 100 Pa of O2 can make it up; RPBE's is often many powers of ten above the others', and can give false etching), and the face keeps its structure. In a cycle, residues stay on top and block the face, and a solid that their chemical potentials favour is only noted. The precursor was also run by itself, on the steps that all its cycles on this face share, and once more with its metal's carbides, nitrides, oxides and phosphides free to grow and one atomic layer of the film within reach. Any carbon of its own can also become graphite, with no barrier, in a third such run, and in no other. In those three its own O, and its N except on a nitride, are crowded as its other fragments are. No other solid has a surface of its own, so the model can miss the growth of an oxide that ends a real window. The cycles ended sooner only where they repeated exactly, or were very slow to integrate. Any others are marked as still changing if their deposit varied by over 5% plus 0.005 atoms a nm² in the last 30, unless they swing. A swing's mean can depend on the time steps. The metal and each calculated compound of the film's two elements can grow, with no barrier to nucleation or to mixing, though a bare metal atom reaches a compound only through its pure solid, and one atomic layer of the earlier film can react in each cycle, or in the whole of a reactant's run by itself. Many windows rest on that depth. Si or B that nothing takes up stays adsorbed, so its dose limits itself by assumption. Bare foreign adatoms that are under 1e-20 a site name no solid, unless the face also holds islands of them, or bare carbon chains.", "crowding": "A fragment's binding weakens as in DFT's layers of it, or of one with the same two or more atoms other than H, and steeply beyond the densest, which a small cell can make too sharp for a large ligand. Any other, and NH3, is raised by the layer's spreading pressure times its van der Waals footprint, and if it's volatile by at most its binding. Any attraction in DFT's layers is left out, unless single atoms gather into islands. A gas with a calculated vapour pressure counts as volatile above 1e-4 Pa, a sharp switch that can itself start or stop the growth. Only this cycle's own layers lend their curves, so another cycle on this face may crowd the same fragment differently. A molecule that may lie on top of the layer takes almost no room, so one that evaporates slowly can pile up past a layer. A metal complex's saddle is raised as its reactants are, and any other by the mean of its two sides. There are no hydrogen bonds between unlike species, so NH3 and H2O are hindered too much. In 5678 of our rev-vdW-DF2 calculations of a fragment or a saddle in a layer of another, made after this rule was chosen, the mean rise was 0.52 eV, and 0.80 eV by this rule, whose mean error was 0.50 eV (77% of the rises' mean size). 40% of those layers were of O, CO, Cl or F, and 75% on pure metals. A full layer can jam, since a step's products need their whole size in it, which can give a false lack of growth. Growth can be very sensitive to those sizes: making one residue 7% smaller cut one cycle's a hundredfold, and giving fragments that differ only in H their own sizes, in place of one, moved some onsets by over 200 K, in several functionals alike. The model also assumes that H crowds only H, that bare metal atoms crowd only each other, that a co-reactant's own O, N, halogen, Si, B, Al or Zn species crowd only each other (but for O beside a halide or oxide precursor), and that all the rest crowd each other. In DFT's layers those groups do crowd each other. The assumption stands in for a real layer's defects and for reactions on top of it, so the groups' amounts can add up to more than a real face holds. One further run has a single group. Where a layer was calculated in two cells, and its lone fragment binds more strongly in the wider one than in the narrower, that gain is left out, as is any smaller repulsion."}, "checks_against_measurements": ["This model missed our pass mark against published processes (70% of each outcome right, and temperatures within 50 K, better than guessing their median and 75% in order). So did an earlier version, whose cases guided its changes. It ran at its own doses, on flat faces, and is fitted to no case, but wasn't built blind to any. Growth counted, self-limited or not, at any temperature that the paper tried, unless one foreign solid stayed favoured. The figures are rev-vdW-DF2's. Its new cases are too few for a pass. Of 6 processes that grew the metal, it grew it in 3, but all of those are just old cases with one more dose. In 6 that grew an oxide or a nitride, it grew no metal, but nothing else either. For 7 precursors, its temperatures of decomposition were a mean 219 K from the published ones (42% of the absolute temperature; +162 K with its sign), or 120 K (23%; +40 K) if their carbon can become graphite, against 85 K for guessing their median. Many of the published ones are only upper bounds, and one is disputed. On the old cases, which are no test of the changes, it grew the metal in 19 of the 24 that did (RPBE in 4, and rev-vdW-DF2 in 2 if every adsorbate crowds every other), and wrongly in 3 of the 11 that didn't. It was off by 78 K (16%; +58 K) in 18 lowest reported temperatures of growth, against 47 K for guessing, and by 267 K (50%; +255 K) in 8 of decomposition, or 126 K (24%; +37 K) with graphite, against 86 K. Temperatures outside 50 to 650 °C count as those ends, and without graphite 9 of the 15 precursors didn't decompose below 650 °C. Most of the processes that grew the metal burn the ligands of Ru, Rh or Ir, and none confirms the model's growth from a chloride, or of a silicide or an aluminide.", "Against the tabulated enthalpies of 26 whole reactions of 12 precursors (halides, carbonyls and RuO₄), for each molecule of precursor, the mean absolute error was 1.57 eV (47% of the mean size) in rev-vdW-DF2, 1.59 (47%) in r²SCAN+rVV10, 1.94 (57%) in optB88-vdW and 1.76 (52%) in RPBE. Every one was too far uphill in every method, so the methods' spread doesn't show this error. VASP repeated three of them in all but RPBE, and was a further 0.05 to 0.36 eV uphill (2% to 13% of the error). In rev-vdW-DF2, 93 differences between them of over 0.3 eV (5.1 on average) were 15% off, and 95% had the right sign. So rev-vdW-DF2 missed our pass mark (0.5 eV and 15%). For 3 that burn two precursors' ligands, the mean absolute error was 5.53 eV (8.9% of the mean size) in rev-vdW-DF2, 4.46 (7.1%) in r²SCAN+rVV10, 5.67 (9.1%) in optB88-vdW and 4.88 (7.8%) in RPBE. So rev-vdW-DF2 missed our pass mark (the same).", "Against 15 barriers of small molecules on Ru, Rh, Ir and NiAl, derived from measurements (three are those of functionals that match molecular beams, one of them RPBE), the mean absolute error was 0.41 eV (46% of the mean size) in rev-vdW-DF2, 0.50 (55%) in r²SCAN+rVV10, 0.35 (39%) in optB88-vdW and 0.16 (18%) in RPBE. On average rev-vdW-DF2 put the 7 from the gas 0.56 eV (77%) too low, the 5 splittings on the surface 0.29 eV (31%) too low and the 3 recombinations 0.28 eV (22%) too high. In rev-vdW-DF2, 29 differences between them of over 0.2 eV (0.87 on average) were 58% off, and 86% had the right sign. So rev-vdW-DF2 missed our pass mark (0.2 eV and 25%, with differences under 50% off and 85% right in sign). RPBE met it. Trends between faces are barely tested. No measured case had a halogen, a precursor or a large ligand, or was on Mo or a silicide.", "Against 9 binding energies of H, O and small molecules on Ru, Rh and Ir, derived from measurements, the mean absolute error was 0.33 eV (29% of the mean size) in rev-vdW-DF2, 0.49 (43%) in r²SCAN+rVV10, 0.33 (29%) in optB88-vdW and 0.29 (25%) in RPBE. In rev-vdW-DF2, all of them were too strong. RPBE's error is mostly that of NH₃ and two alkanes, which it binds too weakly or not at all. In rev-vdW-DF2, 7 differences between them of over 0.2 eV (0.61 on average) were 25% off, and 100% had the right sign. So rev-vdW-DF2 missed our pass mark (0.2 eV and 25%, with differences under 50% off and 85% right in sign). Trends between faces are barely tested. No measured case had a halogen, a precursor or a large ligand, or was on Mo or a compound."], "this_network": {"fragments": 66, "steps": {"with a saddle": 92, "with no saddle on their lowest proposed path": 2, "with an estimated top": 2, "dropped, since a fragment of theirs falls apart by itself": 1}, "layers": 15}, "how_steps_are_given": "Each functional's list is the reaction energy and the barrier (electronic, in eV), and log10 of the rate constant per second at 200, 300 and 400 °C. All are for the bare face, and count from reactants that lie apart, so crowding changes them. A rate is the constant times each reactant's coverage, and a landing's is for one site at its dose's pressure. The bonds and the prefactor are rev-vdW-DF2's, and the prefactor goes with the electronic barrier at 300 °C. The lists of fastest steps rank only scissions, chosen transfers and desorption, and not additions or most other reverse steps, which may be faster.", "cycle": {"simulation": "rev-vdW-DF2's at 400 °C", "outcome": "no growth of NiSi2, with solid SiO2 favoured", "route": "A closed route for one unit of film, which doesn't run at any useful rate. It's pieced together from the commonest steps in any of that simulation's cycles, with a preference for taking up a co-reactant and for ordinary by-products.", "net": {"reaction": "Ni(acac)2(g) + 2 SiH3CH3(g) → NiSi2(s) + 2 CH3C(O)CHCCH2(g) + 2 HCHO(g) + 5 H2(g)", "electronic energy, and free energy at 200, 300 and 400 °C with each gas at 1 bar, in eV": {"rev-vdW-DF2": [6.15, 1.29, 0.45, -0.39], "r²SCAN+rVV10": [7.09, 2.23, 1.39, 0.54], "optB88-vdW": [6.44, 1.58, 0.74, -0.1], "RPBE": [5.8, 0.94, 0.11, -0.74]}, "agreement": "The functionals agree on the sign at 300 °C, where they differ by up to 1.28 eV, or 190% of its mean size.", "by_other_methods": {"about": "Enthalpy at 298 K, partly from measurement. The gases and the solid's free atoms are in each method, in Gaussians, with rev-vdW-DF2's vibrations. The atoms condense by their elements' measured enthalpies of sublimation (CRC Handbook, 2000), and a compound forms from its elements in rev-vdW-DF2. It has no spin–orbit coupling, whose lowering of a heavy atom would put deposition further downhill. No rate or simulation uses it. Against the tabulated enthalpies of 12 reductions of gaseous halides and oxides by H₂, the mean absolute error was 0.46 eV (20% of the mean size) in ωB97M-V, 0.55 (23%) in ωB97M(2) and 0.35 (15%) in CCSD(T). So ωB97M-V missed our pass mark (0.5 eV and 15%). On the 26 reactions by which the slabs' methods were checked, the mean absolute error was 0.72 eV (21% of the mean size) in ωB97M-V, 0.85 (25%) in ωB97M(2) and 0.32 (9.4%) in CCSD(T). On the 3 that burn ligands, the mean absolute error was 1.68 eV (2.7% of the mean size) in ωB97M-V, 1.68 (2.7%) in ωB97M(2) and 0.32 (2.1%) in CCSD(T) (on the 1 that gave a value). No scored case had Rh or Ir. The double hybrid ωB97M(2) can break down on Ni and Co complexes: it gives 4.0 eV for Ni(CO)4 → Ni + 4 CO, over twice CCSD(T)'s 1.9. No scored case had Co.", "enthalpy_at_25_°C_eV": {"CCSD(T)": 5.55, "ωB97M-V": 5.6, "ωB97M(2)": 6.24}}}, "doses": [{"dose": "Ni(acac)2", "sum": "Ni(acac)2(g) + 2 Si* → NiSi2(s) + 2 CH3C(O)CHCCH2(g) + H2(g) + 2 O*", "steps": [{"step": "Ni(acac)2(g) → Ni(acac)2*", "rev-vdW-DF2": [-1.79, 0.0, 3.7, 3.7, 3.6], "r²SCAN+rVV10": [-2.41, 0.0, 3.7, 3.7, 3.6], "optB88-vdW": [-1.97, 0.0, 3.7, 3.7, 3.6], "RPBE": [0.11, 0.11, -3.3, -2.9, -2.7]}, {"step": "Ni(acac)2* → Ni(acac)* + acac*", "note": "Its lowest proposed path only rose, with no saddle, so the barrier is a lower bound for that path.", "rev-vdW-DF2": [-1.74, 0.15, 9.5, 9.7, 9.9], "r²SCAN+rVV10": [-1.32, 0.25, 8.4, 8.8, 9.1], "optB88-vdW": [-1.65, 0.14, 9.6, 9.8, 9.9], "RPBE": [-1.58, 0.58, 4.9, 5.9, 6.6], "log10_prefactor": 11.0}, {"step": "Ni(acac)* → Ni* + acac*", "rev-vdW-DF2": [0.15, 0.26, 10.5, 11.0, 11.3], "r²SCAN+rVV10": [0.12, 0.28, 10.3, 10.8, 11.2], "optB88-vdW": [0.16, 0.24, 10.7, 11.1, 11.5], "RPBE": [-0.02, 0.14, 11.7, 12.0, 12.2], "bonds_at_the_saddle": "Ni–C 2.97 Å", "log10_prefactor": 13.3}, {"step": "acac* → CH3C(O)CHC(CH2)O* + H*", "times": "2", "rev-vdW-DF2": [0.02, 0.56, 7.3, 8.1, 8.7], "r²SCAN+rVV10": [-0.05, 0.58, 7.1, 8.0, 8.5], "optB88-vdW": [-0.05, 0.56, 7.4, 8.2, 8.7], "RPBE": [0.1, 0.72, 5.6, 6.7, 7.5], "bonds_at_the_saddle": "C–H 1.57 Å", "log10_prefactor": 13.1}, {"step": "CH3C(O)CHC(CH2)O* → CH3C(O)CHCCH2* + O*", "times": "2", "rev-vdW-DF2": [0.05, 0.63, 6.1, 7.2, 8.0], "r²SCAN+rVV10": [0.01, 0.73, 5.1, 6.4, 7.3], "optB88-vdW": [0.07, 0.57, 6.7, 7.7, 8.4], "RPBE": [0.12, 0.61, 6.4, 7.4, 8.2], "bonds_at_the_saddle": "C–O 2.19 Å", "log10_prefactor": 12.8}, {"step": "CH3C(O)CHCCH2* → CH3C(O)CHCCH2(g)", "times": "2", "rev-vdW-DF2": [2.82, 2.82, -9.1, -4.0, -0.4], "r²SCAN+rVV10": [3.18, 3.18, -13.0, -7.2, -3.2], "optB88-vdW": [2.82, 2.82, -9.1, -4.0, -0.5], "RPBE": [1.54, 1.54, 4.6, 7.3, 9.2], "log10_prefactor": 20.8}, {"step": "2 H* → H2*", "rev-vdW-DF2": [0.52, 1.32, 0.0, 2.3, 3.9], "r²SCAN+rVV10": [0.79, 1.58, -2.8, 0.0, 1.9], "optB88-vdW": [0.54, 1.36, -0.5, 1.9, 3.5], "RPBE": [0.45, 1.36, -0.5, 1.9, 3.5], "bonds_at_the_saddle": "H–H 1.08 Å", "log10_prefactor": 13.9}, {"step": "H2* → H2(g)", "rev-vdW-DF2": [0.05, 0.05, 11.3, 11.2, 11.1], "r²SCAN+rVV10": [0.04, 0.04, 11.4, 11.3, 11.2], "optB88-vdW": [0.06, 0.06, 11.1, 11.1, 11.0], "RPBE": [-0.02, 0.0, 12.0, 11.8, 11.6], "log10_prefactor": 11.6}, {"step": "Ni* → Ni(s)", "reaction_energy_eV": {"rev-vdW-DF2": 0.28, "r²SCAN+rVV10": 0.28, "optB88-vdW": 0.23, "RPBE": 0.4}}, {"step": "1/2 Ni(s) + Si* → 1/2 NiSi2(s)", "times": "2", "reaction_energy_eV": {"rev-vdW-DF2": -0.59, "r²SCAN+rVV10": -0.73, "optB88-vdW": -0.47, "RPBE": -0.49}}]}, {"dose": "SiH3CH3", "sum": "2 SiH3CH3(g) + 2 O* → 2 HCHO(g) + 4 H2(g) + 2 Si*", "steps": [{"step": "SiH3CH3(g) → SiH3CH3*", "times": "2", "rev-vdW-DF2": [-0.28, 0.0, 5.1, 5.0, 5.0], "r²SCAN+rVV10": [-0.28, 0.0, 5.1, 5.0, 5.0], "optB88-vdW": [-0.35, 0.0, 5.1, 5.0, 5.0], "RPBE": [0.14, 0.14, 1.3, 1.8, 2.2]}, {"step": "SiH3CH3* → SiH2CH3* + H*", "times": "2", "rev-vdW-DF2": [-0.75, 0.73, 4.8, 6.0, 6.9], "r²SCAN+rVV10": [-0.98, 0.67, 5.4, 6.5, 7.3], "optB88-vdW": [-0.73, 0.81, 3.9, 5.3, 6.3], "RPBE": [-0.61, 0.88, 3.2, 4.7, 5.8], "bonds_at_the_saddle": "Si–H 1.76 Å", "log10_prefactor": 12.5}, {"step": "SiH2CH3* → SiHCH3* + H*", "times": "2", "rev-vdW-DF2": [0.07, 0.76, 4.4, 5.8, 6.7], "r²SCAN+rVV10": [-0.02, 0.85, 3.5, 5.0, 6.1], "optB88-vdW": [0.15, 0.86, 3.4, 4.9, 6.0], "RPBE": [0.12, 0.85, 3.5, 5.0, 6.1], "bonds_at_the_saddle": "Si–H 1.58 Å", "log10_prefactor": 12.5}, {"step": "SiHCH3* → SiCH3* + H*", "times": "2", "rev-vdW-DF2": [-0.04, 0.41, 9.1, 9.8, 10.2], "r²SCAN+rVV10": [-0.09, 0.44, 8.8, 9.5, 10.0], "optB88-vdW": [-0.06, 0.43, 8.9, 9.6, 10.1], "RPBE": [-0.14, 0.37, 9.6, 10.2, 10.6], "bonds_at_the_saddle": "Si–H 2.05 Å", "log10_prefactor": 13.4}, {"step": "SiCH3* → CH3* + Si*", "times": "2", "rev-vdW-DF2": [-0.48, 0.99, 2.5, 4.3, 5.5], "r²SCAN+rVV10": [-0.48, 1.12, 1.2, 3.2, 4.6], "optB88-vdW": [-0.52, 1.01, 2.3, 4.1, 5.4], "RPBE": [-0.39, 1.1, 1.3, 3.3, 4.7], "bonds_at_the_saddle": "C–Si 2.22 Å", "log10_prefactor": 13.0}, {"step": "CH3* → CH2* + H*", "times": "2", "rev-vdW-DF2": [1.03, 1.88, -6.0, -2.8, -0.5], "r²SCAN+rVV10": [1.08, 2.01, -7.5, -4.0, -1.6], "optB88-vdW": [1.02, 1.93, -6.6, -3.3, -1.0], "RPBE": [1.15, 2.03, -7.7, -4.2, -1.7], "bonds_at_the_saddle": "C–H 1.75 Å", "log10_prefactor": 13.7}, {"step": "CH2* + O* → HCHO*", "times": "2", "rev-vdW-DF2": [-0.13, 0.89, 3.3, 5.0, 6.1], "r²SCAN+rVV10": [-0.13, 3.0, 4.7, 5.9], "optB88-vdW": [-0.09, 0.89, 3.3, 5.0, 6.1], "RPBE": [-0.09, 0.95, 2.7, 4.4, 5.7], "bonds_at_the_saddle": "C–O 2.17 Å", "log10_prefactor": 12.8}, {"step": "HCHO* → HCHO(g)", "times": "2", "rev-vdW-DF2": [1.47, 1.47, 2.5, 5.0, 6.7], "r²SCAN+rVV10": [1.62, 1.62, 0.9, 3.7, 5.6], "optB88-vdW": [1.53, 1.53, 1.8, 4.5, 6.3], "RPBE": [0.89, 0.89, 8.6, 10.0, 11.0], "log10_prefactor": 17.9}, {"step": "2 H* → H2*", "times": "4", "values": "as above"}, {"step": "H2* → H2(g)", "times": "4", "values": "as above"}]}]}, "competing_reactions": {"fastest_steps_of_each_reactant_and_ligand": {"Ni(acac)2*": [{"step": "Ni(acac)2* → Ni(acac)* + acac*", "values": "as above"}, {"step": "Ni(acac)2* → Ni(acac)2(g)", "rev-vdW-DF2": [1.79, 1.79, -0.3, 2.9, 5.2], "r²SCAN+rVV10": [2.41, 2.41, -6.9, -2.5, 0.6], "optB88-vdW": [1.97, 1.97, -2.2, 1.4, 3.9], "RPBE": [-0.11, 0.0, 13.0, 13.1, 13.1], "log10_prefactor": 18.7}, {"step": "Ni(acac)2* + H* → Ni(acac)* + Hacac*", "note": "Its top isn't a converged saddle, but is held where a learned potential's was.", "rev-vdW-DF2": [-1.5, 1.3, 2.9, 4.0], "r²SCAN+rVV10": [-0.99, 1.13, -1.0, 1.0, 2.4], "optB88-vdW": [-1.36, 0.95, 0.9, 2.5, 3.7], "RPBE": [-1.17, 1.44, -4.3, -1.7, 0.1], "log10_prefactor": 10.9}], "SiH3CH3*": [{"step": "SiH3CH3* → SiH3CH3(g)", "rev-vdW-DF2": [0.28, 0.28, 12.3, 12.6, 12.8], "r²SCAN+rVV10": [0.28, 0.28, 12.3, 12.6, 12.8], "optB88-vdW": [0.35, 0.35, 11.6, 12.0, 12.3], "RPBE": [-0.14, 0.0, 13.0, 13.1, 13.1], "log10_prefactor": 15.1}, {"step": "SiH3CH3* → SiH2CH3* + H*", "values": "as above"}, {"step": "SiH3CH3* → SiH3* + CH3*", "rev-vdW-DF2": [-0.86, 1.59, -5.0, -2.1, 0.0], "r²SCAN+rVV10": [-1.09, 1.58, -4.8, -2.0, 0.0], "optB88-vdW": [-0.84, 1.68, -5.9, -2.8, -0.7], "RPBE": [-0.67, 1.82, -7.4, -4.1, -1.8], "bonds_at_the_saddle": "C–Si 2.27 Å", "log10_prefactor": 11.9}], "acac*": [{"step": "acac* → CH3C(O)CHC(CH2)O* + H*", "values": "as above"}]}, "the_precursor_alone": {"about": "One dose and purge of the precursor on the clean face at 400 °C, in rev-vdW-DF2's simulation.", "gases_given_off_less_taken_up_per_nm2": {"CH3C(O)CHCCH2(g)": 7.5, "Ni(acac)2(g)": -4.6, "H2(g)": 3.2, "CH3CCH(g)": 1.7, "C2H4(g)": 1.4, "C2H2(g)": 0.27, "H2O(g)": 0.0088}, "left_on_each_nm2": {"O*": 11, "Si*": 0.35}, "one_of_its_routes": "NiSi2(s) + Ni(acac)2(g) → 2 NiSi(s) + 2 CH3C(O)CHCCH2(g) + H2(g) + 2 O*", "steps": [{"step": "Ni(acac)2(g) → Ni(acac)2*", "values": "as above"}, {"step": "Ni(acac)2* → Ni(acac)* + acac*", "values": "as above"}, {"step": "Ni(acac)* → Ni* + acac*", "values": "as above"}, {"step": "acac* → CH3C(O)CHC(CH2)O* + H*", "times": "2", "values": "as above"}, {"step": "CH3C(O)CHC(CH2)O* → CH3C(O)CHCCH2* + O*", "times": "2", "values": "as above"}, {"step": "CH3C(O)CHCCH2* → CH3C(O)CHCCH2(g)", "times": "2", "values": "as above"}, {"step": "2 H* → H2*", "values": "as above"}, {"step": "H2* → H2(g)", "values": "as above"}, {"step": "Ni* → Ni(s)", "values": "as above"}, {"step": "NiSi2(s) → NiSi(s) + Si*", "times": "2", "reaction_energy_eV": {"rev-vdW-DF2": 0.1, "r²SCAN+rVV10": 0.3, "optB88-vdW": -0.01, "RPBE": 0.04}}, {"step": "1/2 Ni(s) + Si* → 1/2 NiSi2(s)", "times": "2", "values": "as above"}]}, "by_thermodynamics": {"about": "Each reactant's most favourable overall reaction by itself or with the film, whatever its rate, among the calculated solids and this network's gases, by rev-vdW-DF2's free energy at 300 °C.", "Ni(acac)2": {"reaction": "13 NiSi2(s) + Ni(acac)2(g) → 14 NiSi(s) + 2 SiO2(s) + 10 SiC(s) + 7 H2(g)", "electronic energy, and free energy at 200, 300 and 400 °C with each gas at 1 bar, in eV": {"rev-vdW-DF2": [-15.15, -18.74, -19.17, -19.61], "r²SCAN+rVV10": [-15.16, -18.76, -19.19, -19.63], "optB88-vdW": [-16.66, -20.26, -20.69, -21.13], "RPBE": [-10.45, -14.05, -14.48, -14.92]}, "agreement": "The functionals agree on the sign at 300 °C, where they differ by up to 6.21 eV, or 34% of its mean size."}, "SiH3CH3": {"reaction": "SiH3CH3(g) → SiC(s) + 3 H2(g)", "electronic energy, and free energy at 200, 300 and 400 °C with each gas at 1 bar, in eV": {"rev-vdW-DF2": [-0.01, -1.2, -1.38, -1.57], "r²SCAN+rVV10": [0.08, -1.11, -1.29, -1.48], "optB88-vdW": [0.03, -1.17, -1.35, -1.53], "RPBE": [0.6, -0.59, -0.77, -0.96]}, "agreement": "The functionals agree on the sign at 300 °C, where they differ by up to 0.61 eV, or 51% of its mean size."}}, "decomposition_in_the_gas": {"method": "Single points in Gaussian bases in our DFT code, on PBE0-D3(BJ) structures, for the single steps that a search with the learned potential OrbMol-v2 found likeliest. Saddles have transition-state theory's rates, and bonds that break without one a ceiling, from rejoining at every collision. The rates are for 10 Pa of the vapour in 100 Pa of N2, and are forward ones alone, so less is lost where the products rejoin. Surfaces, chains and routes of several steps aren't counted, and can be far faster. Against 5 measured rates of silanes' and aluminium alkyls' eliminations at high pressure, the rates were off by a mean factor of 18.1 in ωB97M-V, 19.8 in PBE0-D3(BJ) and 86.0 in r²SCAN-D4. As free-energy barriers, in ωB97M-V, 8 differences between them of over 0.2 eV (0.68 on average) were 29% off, and 100% had the right sign. So ωB97M-V missed our pass mark (tenfold, with differences under 50% off and 85% right in sign). No transition metal's rate was checked, nor the slowing at low pressure. These rates aren't in the simulation.", "Ni(acac)2": {"fastest_at_400_°C": "Ni(acac)2 → Ni(acac)(CH3) + CH3C(O)CHCO", "doubts": ["Some of these results are doubtful; see the notes after them."], "log10 of a ceiling on the calculated channels' forward rate per second at 200, 300 and 400 °C": {"ωB97M-V": [-10.2, -6.0, -3.0], "PBE0-D3(BJ)": [-9.4, -5.3, -2.4], "r²SCAN-D4": [-10.0, -4.3, -0.3], "ωB97M(2)": [-12.4, -6.2, -1.9], "CCSD(T)": [-10.5, -4.7, -0.6]}, "notes_on_the_results": {"doubts": ["The fastest channel, Ni(acac)2 → Ni(acac)(CH3) + CH3C(O)CHCO, needs a change of spin, so its real rate may be lower by many powers of ten.", "ωB97M-V's barrier of Ni(acac)2 → Ni(acac)(CH3) + CH3C(O)CHCO is 31 kJ/mol above CCSD(T)'s 192 (both electronic), so the main value is unsure."]}}, "SiH3CH3": {"fastest_at_400_°C": "SiH3CH3 → SiHCH3 + H2", "doubts": ["This molecule is one of the check's. At 915 °C and high pressure, ωB97M-V's rate for single molecules is 1.8 times too slow."], "log10 of the calculated channels' forward rate per second at 200, 300 and 400 °C": {"ωB97M-V": [-14.1, -9.2, -5.7], "PBE0-D3(BJ)": [-12.9, -8.2, -4.9], "r²SCAN-D4": [-12.6, -7.9, -4.7], "ωB97M(2)": [-15.1, -10.0, -6.4], "CCSD(T)": [-14.6, -9.5, -6.0]}}}}, "simulated_growth": {"about": "Simulated every 25 °C. Growth is the metal's atoms a nm² in the last cycle, and counts from 0.15. It's unlimited, as in chemical vapour deposition, if it's over 30 or if a dose of the precursor by itself still deposits over a quarter as much after 200 to 1,900 s of it, on the shared steps, which lack any traps or routes that this cycle's add. That deposit may then still be changing, by tenfold or more. What one reactant deposits otherwise is named at about that share, and etching is a net loss of the metal. Such rates assume an endless supply of gas. Self-limited growth needn't be saturated, since the cycle may clear the residues that stop a reactant by itself. A window is where growth is self-limited, the metal's share of the deposit is within 9 at.% of the film's, the precursor doesn't go on depositing with its residues, and no foreign solid is named. One is named only if it's favoured at the end of every dose (in unlimited growth, of the precursor's), among the elements and the incomplete set of compounds, nearly all binary, that were calculated. The face also has to hold over one atom a nm² of each of its foreign elements, even if only in whole ligands, so a solid may be favoured within a window too. Of several, the one that gains most for each of its atoms is named, though another may be more stable. All four functionals put every checked deposition from a halide, a carbonyl or RuO4 too far uphill, by about half of its enthalpy's mean size, so a lack of growth, or etching, may be false even where they agree.", "doubt": "The precursor's carbon has no sink in the model's main runs, so any that stays shuts the face, and limits the growth by assumption. A lack of deposition by the precursor alone, or a window's upper end, is therefore no sign that it's stable. In the other limit, if its carbon can also become graphite with no barrier, which may be too easy, the precursor alone still stops up to 650 °C in rev-vdW-DF2. Other residues, or fragments that don't reach bare C, can still shut the face, so that is no sign of stability either. Near or below the simulated amounts of O*, DFT's layers rebuild the face or react, so their saturation is unsure, and a real face may go on reacting.", "rev-vdW-DF2": {"outcomes": {"50 to 250 °C": "no growth of NiSi2, with solid SiO2 favoured", "275 °C": "no growth of NiSi2, with solid C favoured", "300 to 650 °C": "no growth of NiSi2, with solid SiO2 favoured"}, "°C": [100, 150, 200, 250, 300, 350, 400], "Ni in a cycle": [0.0055, 0.015, 0, 0, 0, 0, 0], "Si in a cycle": [0, 0.017, 0, 0, 0.005, 0, 0], "Ni from the precursor alone, with no sink for its carbon": [0, 0.022, 0, 0, 0, 0, 0], "Ni from the precursor alone, if its residues can form solids, and its carbon graphite, with no barrier": [0, 0.022, 0, 0, 0, 0, 0], "still_changing_in_the_last_cycle": "150 and 300 °C", "C left in broken ligands by its first dose": [20, 21, 19, 5.0, 0.69, 0.46, 0.047], "at_400_°C_where_the_cycles_give_no_growth": {"left_on_each_nm2": {"Si*": 16, "O*": 11}, "most_limiting_step": "The face is still slowly filling with O, of which the doses remove less than they bring."}}, "r²SCAN+rVV10": {"outcomes": {"50 to 650 °C": "no growth of NiSi2, with solid SiO2 favoured"}, "°C": [100, 150, 200, 250, 300, 350, 400], "Ni in a cycle": [0, 0.012, 0, 0, 0, 0, 0], "Si in a cycle": [0, 0, 0.007, 0.0097, 0, 0, 0], "Ni from the precursor alone, with no sink for its carbon": [0, 0.011, 0, 0, 0, 0, 0], "Ni from the precursor alone, if its residues can form solids, and its carbon graphite, with no barrier": [0, 0.011, 0, 0, 0, 0, 0], "still_changing_in_the_last_cycle": "250 to 275 °C", "C left in broken ligands by its first dose": [20, 18, 17, 17, 8.4, 0.58, 0.55], "at_400_°C_where_the_cycles_give_no_growth": {"left_on_each_nm2": {"Si*": 16, "O*": 11}, "most_limiting_step": "The face is still slowly filling with O, of which the doses remove less than they bring."}}, "optB88-vdW": {"outcomes": {"50 to 650 °C": "no growth of NiSi2, with solid SiO2 favoured"}, "°C": [100, 150, 200, 250, 300, 350, 400], "Ni in a cycle": [0.015, 0, 0, 0, 0, 0, 0], "Si in a cycle": [0, 0, 0, 0.054, 0, 0, 0], "Ni from the precursor alone, with no sink for its carbon": [0.014, 0, 0, 0, 0, 0, 0], "Ni from the precursor alone, if its residues can form solids, and its carbon graphite, with no barrier": [0.014, 0, 0, 0, 0, 0, 0], "still_changing_in_the_last_cycle": "125, 175 and 250 to 275 °C", "C left in broken ligands by its first dose": [20, 23, 17, 4.5, 0.56, 0.12, 0.0056], "at_400_°C_where_the_cycles_give_no_growth": {"left_on_each_nm2": {"Si*": 16, "O*": 11}, "most_limiting_step": "The face is still slowly filling with O, of which the doses remove less than they bring."}}, "RPBE": {"outcomes": {"50 to 650 °C": "no growth of NiSi2"}, "°C": [100, 150, 200, 250, 300, 350, 400], "Ni in a cycle": [0, 0, 0, 0, 0, 0, 0], "Si in a cycle": [0, 0, 0, 0, 0, 0, 0], "Ni from the precursor alone, with no sink for its carbon": [0, 0, 0, 0, 0, 0, 0], "Ni from the precursor alone, if its residues can form solids, and its carbon graphite, with no barrier": [0, 0, 0, 0, 0, 0, 0], "still_changing_in_the_last_cycle": "600 to 625 °C", "C left in broken ligands by its first dose": [0, 0, 0, 0, 0, 0, 0], "at_400_°C_where_the_cycles_give_no_growth": {"left_on_each_nm2": {"Si*": 1.5}, "most_limiting_step": "SiH3CH3* → SiH2CH3* + H*, in the dose and purge of SiH3CH3. Its barrier on the bare face is 0.88 eV. Made ten times faster both ways, it raises the growth a few cycles later from 1.1e-07 to 9.6e-07, the most of 14 tried that pile up no residue. Over the last 20 of 200 more cycles the mean growth is 1.6e-06 with that haste, and 1.1e-07 without."}}, "rev-vdW-DF2, if every adsorbate crowds every other": {"50 to 650 °C": "no growth of NiSi2, with solid SiO2 favoured"}}, "one_simulated_cycle": {"about": "Cycle 100 of rev-vdW-DF2's simulation at 400 °C, on each nm². Only the largest amounts are given.", "doses": [{"dose": "Ni(acac)2", "gases_given_off_less_taken_up": {}, "left_after_its_purge": {"Si*": 16, "O*": 11}, "change_in_solids": {}}, {"dose": "SiH3CH3", "gases_given_off_less_taken_up": {}, "left_after_its_purge": {"Si*": 16, "O*": 11}, "change_in_solids": {}}]}, "simulated_window_up_to_400_°C": {"rev-vdW-DF2": "none", "r²SCAN+rVV10": "none", "optB88-vdW": "none", "RPBE": "none", "agreement": "No functional has one.", "rev-vdW-DF2, if every adsorbate crowds every other": "none"}}